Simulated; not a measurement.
{"formula": "Li2LaGdF8", "space_group": "I-4", "property": "effective masses", "method": {"name": "r²SCAN without spin–orbit coupling or phonons, as the bare bands' conductivity masses, averaged over each edge's carriers at 300 K", "program": "The DFT code and BoltzTraP2 26.3.1"}, "notes": ["A carrier's mass is the harmonic mean over directions.", "The distance to the next band is the least at one k-point, among the states within 0.1 eV of the edge.", "A density-of-states mass is that of one band with both spins which would hold as many carriers.", "Spin–orbit coupling on its heavy atoms can change the masses markedly.", "The moments are held in their order, which a real crystal may have lost at 300 K. Another order, even of nearly the same energy, can halve or double a heavy mass.", "Values are capped at 50 mₑ. A heavier mass is only rough, and the interpolation's noise can make it far too light.", "Coordinates of k are in the reciprocal axes of the conventional cell.", "The remaining notes are on the crystal's structure and ground state.", "The gap of a halide in r²SCAN is typically 25 to 35% too narrow, by our tests.", "r²SCAN can choose the wrong magnetic order, or give one to a crystal that really has none."], "caution": "Some of these results are doubtful; see the notes after them.", "structure": {"cell": {"a": 5.263, "c": 11.291}, "sites": [["Li", "2a", 0, 0, 0], ["Li", "2c", 0, 0.5, 0.25], ["La", "2b", 0, 0, 0.5], ["Gd", "2d", 0, 0.5, 0.75], ["F", "8g", 0.1469, 0.2758, 0.9166], ["F", "8g", 0.1635, 0.7764, 0.3258]], "relaxed_in": "r²SCAN", "starting_structure": "a calculated one from the Alexandria database"}, "values": {"electron_mass_mₑ": "over 50", "electron_masses_by_direction_mₑ": {"in the ab plane": "over 50", "along c": "over 50"}, "electron_density_of_states_mass_mₑ": "over 50", "conduction_bottom_at": "zone-boundary point k = (0.5, 0.5, 0)", "distance_to_the_next_conduction_band_of_its_spin_eV": 0.01, "distance_to_the_conduction_bottom_of_the_other_spin_eV": 0.83, "hole_mass_mₑ": 26, "hole_masses_by_direction_mₑ": {"in the ab plane": 27, "along c": 24}, "hole_density_of_states_mass_mₑ": 17, "effective_density_of_valence_states_at_300_K_per_cm3": 1.8e+21, "valence_top_at": "near k = (0.2, 0.32, 1)", "distance_to_the_next_valence_band_of_its_spin_eV": 0.0, "distance_to_the_valence_top_of_the_other_spin_eV": 0.27}, "ground_state": {"method": "r²SCAN", "program": "dft", "energy_above_hull_meV_per_atom": 25, "magnetic_order": "ferromagnetic", "kind_of_order_is_decided_in_this_method": false}, "notes_on_the_results": {"notes": ["Electrons, whose edge lies at the zone-boundary point k = (0.5, 0.5, 0): 2900 mₑ in the ab plane and 5500 along c, with a harmonic mean of 3400. Their density-of-states mass, that of one band with both spins which would hold as many carriers as all their valleys do, is 69 mₑ. At the edge's own wavevector, the next band of its spin lies 0.01 eV higher. Among the states within 0.1 eV of the edge, that vertical distance is no smaller. The other spin's edge lies about 0.83 eV higher.", "HSE06 puts the conduction bottom at Γ, so the electrons' masses may differ from these.", "HSE06 puts the valence top at Γ, so the holes' masses may differ from these.", "The conduction bottom is probably gadolinium's empty 4f level, as it chiefly was in 161 of the 162 similar crystals with such heavy electrons whose edges we analysed. The electrons' masses then depend strongly on where that level falls, and in one repeat a second code's was nearly three times as heavy.", "The remaining notes are on the crystal's structure and ground state.", "The magnetic order is undecided, since the lowest states are too close to rank with confidence."], "on_the_method": {"known_error": "We have no test on magnets or on bands as narrow as its electrons' and holes', whose masses depend strongly on the functional, and whose real carriers often hop as small polarons."}}, "run_times": {"this_property": ["r²SCAN single point with band energies, 4 runs (12 atoms, 256 k-points, spin-polarised): from 7 s (bands at 67 k-points) to 61 s (bands at 320 k-points) on 16 vCPUs, summing to 2.1 min.", "r²SCAN single point with band energies (12 atoms, 256 k-points, bands at 2 k-points, spin-polarised): 46 s on 4 vCPUs (Intel Xeon).", "BoltzTraP2, band interpolation and Boltzmann transport (12 atoms, 21 bands, 146 irreducible k-points): 11 s on 4 vCPUs (AMD EPYC).", "Together these used 37 vCPU-minutes."]}}